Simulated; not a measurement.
{"formula": "TlLu2F7", "space_group": "Cmmm", "property": "relaxed structure and formation energy", "method": {"name": "r²SCAN", "program": "our DFT code", "known_error": "On oxides and halides in our tests, it missed measured formation enthalpies by 0.07 eV per atom and volumes by 1% on average. Its competing phases and elements may have used any of our builds. Put on one zero, their energies agreed within 0.13 meV per atom in nine of ten, but about one magnetic run in fifty ended in another state."}, "notes": ["A learned potential took the relaxation's first steps, and DFT finished it. No distortion of lower symmetry was looked for, except any that an order of spins or orbitals brings, so the crystal may be unstable against one.", "The values with spin–orbit coupling rest on a further run, with no atom moved. All the others leave it out. In our tests on six compounds, our DFT code and VASP differed by 0.01 eV per atom on average in the coupling's effect on the formation energy.", "The hull is built from a list of measured and predicted phases of these elements, in the same method. Most of those were relaxed by a learned potential and then loosely by DFT, which in a few left the potential's cell as it was.", "Without spin–orbit coupling, which lowers free atoms of Tl, Pb, Bi and Po, the cohesive energy is too high.", "A label such as F1 counts that element's sites, in the structure's order.", "Our list of phases has no other structure of this formula, so none was compared.", "Without spin–orbit coupling, the gap in r²SCAN of a halide of Tl or Pb is typically about 10% too narrow.", "With spin–orbit coupling a gap in r²SCAN is usually too narrow, so it needn't be nearer the real one than the gap without."], "values": {"formation_energy_eV_per_atom": -3.897, "energy_above_hull_meV_per_atom": 21, "cohesive_energy_eV_per_atom": 5.59, "band_gap_eV": 5.7, "gap_is_direct": false, "least_direct_gap_eV": 5.77, "density_g_per_cm3": 6.98, "volume_Å3_per_atom": 16.34, "magnetic_order": "none", "formation_energy_with_spin_orbit_eV_per_atom": -3.871, "band_gap_with_spin_orbit_eV": 5.08, "least_direct_gap_with_spin_orbit_eV": 5.08, "dimensions_of_bonding": 3, "is_polar": false, "nearest_neighbours_Å": {"Lu–F": 2.14, "Tl–F": 2.98}, "neighbours": {"Tl": "10 F (8 at 2.98 and 2 at 3.29 Å)", "Lu": "7 F at 2.14 to 2.22 Å [LuF₇ pentagonal bipyramid]", "F1": "2 Lu at 2.15 Å (180° apart)", "F2": "2 Lu at 2.14 Å (173° apart) and 1 Tl at 3.29 Å", "F3": "2 Lu at 2.20 and 2.22 Å (112° apart) and 2 Tl at 2.98 Å"}, "shortest_distances_of_other_pairs_Å": {"Lu–Lu": 3.67}, "lowest_mixture_of_other_formulas": [{"formula": "TlLu3F10", "space_group": "P6_3mc", "share_of_atoms": 0.933, "formation_energy_eV_per_atom": -4.063, "structure_is_by_analogy": true}, {"formula": "TlF", "space_group": "Pbcm", "share_of_atoms": 0.067, "formation_energy_eV_per_atom": -1.882, "structure_is_from": "the Materials Project"}], "energy_above_that_mixture_meV_per_atom": 21}, "structure": {"cell": {"a": 6.876, "b": 11.133, "c": 4.27}, "sites": [["Tl", "2a", 0, 0, 0], ["Lu", "4j", 0, 0.3071, 0.5], ["F", "2c", 0.5, 0, 0.5], ["F", "4i", 0, 0.2955, 0], ["F", "8q", 0.1891, 0.1452, 0.5]], "relaxed_in": "r²SCAN", "before_relaxation": {"source": "a calculated one, made by putting other elements into a structure from the Materials Project or the Crystallography Open Database and relaxing it with the learned potential PET-OMat", "space_group": "Cmmm", "cell": {"a": 6.897, "b": 11.218, "c": 4.264}, "sites": [["Tl", "2a", 0, 0, 0], ["Lu", "4j", 0, 0.3081, 0.5], ["F", "2c", 0.5, 0, 0.5], ["F", "4i", 0, 0.3007, 0], ["F", "8q", 0.1891, 0.1472, 0.5]]}}, "notes_on_the_results": {"notes": ["Through its 10 F, Tl shares faces with 2 Tl and 4 Lu, and corners with 8 Lu. Through its 7 F, Lu shares faces with 2 Tl, edges with 2 Lu, and corners with 4 Tl and 3 Lu.", "The formation energy is relative to hcp Tl, hcp Lu (ferromagnetic in r²SCAN, unlike the real metal; the moments lower that metal by about 25 meV per Lu atom) and F₂ molecules.", "No moments survive from a start with parallel spins.", "The band gap is indirect, from the zone-boundary point k = (0, 1, 0.5) to the zone-boundary point k = (0.5, 0.5, 0). The least direct gap lies at the zone-boundary point k = (0.5, 0.5, 0). Here k is in the reciprocal axes of the conventional cell."]}, "run_times": {"relaxation_and_ground_state": ["Our DFT code, r²SCAN single point, 2 runs (10 atoms): 10 s (60 k-points, spin-polarised) and 10 s (45 k-points) on 4 vCPUs (Intel Xeon).", "Our DFT code, r²SCAN relaxation (10 atoms, 60 k-points, 6 steps): 19 s on 4 vCPUs (Intel Xeon).", "Our DFT code, r²SCAN relaxation (10 atoms, 252 k-points, 2 steps): 8 s on 16 vCPUs (Intel Xeon).", "Our DFT code, r²SCAN single point with band energies, 3 runs (10 atoms, 60 k-points): from 5 s (bands at 7 k-points) to 22 s (bands at 88 k-points) on 4 vCPUs (Intel Xeon), summing to 35 s.", "Our DFT code, r²SCAN+SOC single point with band energies (10 atoms, 45 k-points, bands at 12 k-points): 20 s on 4 vCPUs (Intel Xeon).", "Our DFT code, r²SCAN+SOC single point with band energies (10 atoms, 45 k-points, with a search for the band edges over many further k-points): 5 s on 16 vCPUs (AMD EPYC).", "Together these used 9.7 vCPU-minutes."]}}